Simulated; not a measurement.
{"formula": "Ca8NiAu2", "space_group": "C2/m", "property": "orbital make-up of the electronic states", "method": {"name": "r²SCAN, with Löwdin's projections of the states", "program": "our DFT code", "known_error": "In our tests on 61 crystals, our DFT code and VASP agreed within 0.05 eV on a centre and 1 point on a share nine times in ten, but another choice of orbitals often changes a share by 10 to 60% of itself, and typically moves a centre by 0.1 eV, or by 0.3 for an early metal's d and 0.7 for a metal's p."}, "notes": ["Our DFT code projects the states on free atoms' orbitals, made orthogonal by Löwdin's method, and our own script averages over energy, so counts and shares are approximate.", "A shell's centre is the mean energy of the middle 80% of its filled states, over all its element's atoms, and its marks are the means around their 10% and 90% points. Its count includes its share of the bonds, so a formally empty shell has one too.", "Energies are from the Fermi level, and states are counted down to −12 eV. A shell may have gaps between its marks, so its centre is a mean and needn't be a level. Weight in a distant band can pull a mark far out, and the centre too.", "Densities of states are of both spins, and are converged to about 5%, except beside narrow peaks and in dips. Those at the Fermi level are averaged over about 0.1 eV, so beside a steep edge they take in its tail.", "The empty d shell of Ca is projected on for the shares, and not for the counts.", "The d shell of Ca is wide enough to take in part of the neighbours' states, so its weight at the Fermi level can be too high.", "These states are calculated without spin–orbit coupling, which would split Au 5d."], "caution": "Some of these results are doubtful; see the notes after them.", "structure": {"cell": {"a": 18.508, "b": 4.035, "c": 9.627, "beta": 98.17}, "sites": [["Ca", "4i", 0.0985, 0, 0.5665], ["Ca", "4i", 0.1558, 0, 0.9849], ["Ca", "4i", 0.2885, 0, 0.6733], ["Ca", "4i", 0.4947, 0, 0.8056], ["Ni", "2a", 0, 0, 0], ["Au", "4i", 0.3173, 0, 0.2395]], "relaxed_in": "r²SCAN", "starting_structure": "a calculated one from the Alexandria database"}, "values": {"filled_shells": {"Ni 3d": {"electrons_per_atom": 9.2, "centre_eV": -1.38, "lower_mark_eV": -1.6, "upper_mark_eV": -1.1}, "Au 5d": {"electrons_per_atom": 9.9, "centre_eV": -4.8, "lower_mark_eV": -5.0, "upper_mark_eV": -4.7}}, "states_at_the_fermi_level_per_eV_per_atom": 0.74, "mean_states_per_eV_per_atom_in_ranges_from_the_fermi_level": {"−1.5 to 0 eV": 0.96, "−0.3 to 0 eV": 0.67, "0 to 0.3 eV": 0.73, "0 to 1.5 eV": 0.97}, "shares_at_the_fermi_level_percent": {"Ca 3d": 55, "Ni 3d": 3, "Au 5d": 1, "the rest": 41}, "states_at_the_fermi_level_per_eV_per_atom_of_its_element": {"Ca 3d": 0.56, "Ni 3d": 0.22, "Au 5d": 0.033}}, "ground_state": {"method": "r²SCAN", "program": "our DFT code", "energy_above_hull_meV_per_atom": 75, "magnetic_order": "none"}, "notes_on_the_results": {"notes": ["Within 1.5 eV of the Fermi level the density of states, per eV and atom and averaged over about 0.1 eV, is highest (2.45) at −1.35 eV. It stays above half of that from −1.63 to −1.18 eV, which reaches beyond those 1.5 eV. Within 1.5 eV of the Fermi level it is lowest (0.38) at −0.80 eV.", "The rest of the states lies in shells that aren't named, such as most elements' outer s, or in no orbital, as between the atoms. At the Fermi level it is so large that the named shells are a poor description. Most metals' empty p shells aren't projected on, so their neighbours' counts and shares take in part of that weight."]}, "run_times": {"this_property": ["Our DFT code, r²SCAN single point with density of states, 2 runs (11 atoms, 324 k-points, 2,023-point k-mesh for the density of states): 2.7 min each on 16 vCPUs (Intel Xeon).", "Of these, the runs added for the analysis of the shells (methods run: r²SCAN) used 43 vCPU-minutes.", "Of these, the runs added for the analysis of the Fermi level (methods run: r²SCAN) used 44 vCPU-minutes.", "A calculation may also rest on runs that weren't added for it."]}}